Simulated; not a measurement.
{"formula": "Fe7Co", "space_group": "Im-3m", "property": "magnetocrystalline anisotropy and orbital moments", "method": {"name": "r²SCAN with spin–orbit coupling, by second variation with a local stand-in for r²SCAN's exchange–correlation kernel in the spins' response", "program": "dft", "known_error": "We haven't tested its orbital moments against measurements."}, "notes": ["Orbital moments are means over a site's atoms, within atomic spheres, in second variation, and positive where parallel to the atom's spin.", "The finest k-mesh has 512 points, with 62 empty bands and a smearing of 0.1 eV.", "An element's sites are numbered as they come in the structure.", "The remaining notes are on the crystal's structure and ground state.", "r²SCAN puts the magnetic metals Cr, Fe and Co too low in energy beside many of their compounds, so one that has been made can seem unstable, most of all where that element is among its competing phases.", "r²SCAN can give a metal moments that are too large, or that the real one lacks, and can choose the wrong order."], "values": {"anisotropy_constant_MJ_per_m3": null, "spin_magnetisation_T": 2.52, "orbital_moments_μB": {"spins along a": {"Fe1": 0.041, "Fe2": 0.041, "Co": 0.067}}}, "structure": {"cell": {"a": 5.694}, "sites": [["Fe", "6b", 0, 0.5, 0.5], ["Fe", "8c", 0.25, 0.25, 0.25], ["Co", "2a", 0, 0, 0]], "relaxed_in": "r²SCAN", "starting_structure": "a calculated one from the Materials Project"}, "ground_state": {"method": "r²SCAN", "program": "dft", "energy_above_hull_meV_per_atom": 8, "magnetic_order": "ferromagnetic"}, "notes_on_the_results": {"notes": ["Spin–orbit coupling is added to the collinear state by second variation. In r²SCAN the spin moments within atomic spheres are Fe1 2.70, Fe2 2.79, Co 1.92 μB.", "The crystal and its order are cubic, so to second order in the coupling no direction is favoured. The fourth-order constant that is left isn't calculated. In a metal it is usually some hundredths of a MJ/m³, but can be much more where an atom has a large orbital moment."]}, "run_times": {"this_property": ["r²SCAN single point with force-theorem magnetic anisotropy (8 atoms, 8×8×8 k-mesh, spin-polarised): 32 s on 4 vCPUs (AMD EPYC)."]}}